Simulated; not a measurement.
{"material": "amorphous SiO₂/largely crystalline HfO₂ with an oxide layer of 50% Al and 50% Zr", "family": "dipole layers between amorphous silica and largely crystalline hafnia", "design": {"dopant": "Al", "codopant": "Zr", "share": 50}, "added_cations_1e14_per_cm2": {"Al": 3.63, "Zr": 3.63}, "method": "Learned potentials made this structure. NEP89 quenched the two films, and PET-MAD relaxed them, and then, with every mass set to 25 u, melted the middle of the stack at 5000 K, held it at 3200 K for 4.5 ps, cooled it to 1400 K in 9 ps and then to 100 K, and relaxed it. r²SCAN at 500 eV (PAW, Γ point, dipole correction) then relaxed it for up to 12 steps, towards 0.12 eV/Å. Atoms tagged 0 stayed where the potentials put them, and those tagged 2 moved as one body. The undoped stacks' and crystalline oxides' values were calculated beforehand in the DFT code, with the same PAW files. A threshold shift is the vacuum step of a blank, which is the same stack with a layer of HfO₂, less this stack's.", "check_against_measurements": "This method missed its check: for six elements, differences between mean shifts were 0.32 V off, where 0.25 was allowed and predicting no change gives 0.44. That supports a large change's direction, and not its size. The other quantities are unchecked. Measured with Al alone, in other stacks: +40 mV for each 10¹⁴/cm² (Suarez-Segovia et al., IEEE Electron Device Letters), and +0.12 V for 0.56 nm of its oxide (Zheng et al., IEEE Transactions on Electron Devices, 2022). No measured shift was compared for Zr.", "limits": "There is no silicon channel, gate metal or fixed charge, and the layer was put at the interface by hand. The potentials have no explicit long-range electrostatics. PET-MAD's energies favour large dipoles more than r²SCAN's do, so it probably exaggerates differences between layers. The slab's free faces can set its gap. The melt's height is fixed by an assumed volume for each oxide, which the added thickness mostly repeats.", "note": "This is one small glass. Its step scatters from glass to glass by 0.6 to 1.2 V, depending on the layer, so only the mean of many is a prediction. A state's shares are as the DFT code divides it among the atoms, and another division would give other shares.", "zero_of_the_shifts": "The blank only adds HfO₂ to HfO₂, which should shift nothing, yet its vacuum step lies 0.26 ± 0.05 V from that of the stack with no layer, for an unknown cause. So the zero of these shifts is unsure by about that much, and those from the blank were mostly more negative than the measured ones.", "threshold_shift_of_all_cells_V": {"mean": 0.092, "standard_error": 0.076, "cells": 128, "mean_from_the_stack_with_no_layer": 0.357}, "r2SCAN": {"vacuum_step_hafnia_less_silica_eV": -2.973, "slab_gap_eV": 3.588, "highest_filled_state_shares": {"Si": 0.04, "O": 0.96, "Hf": 0.0, "Al": 0.0, "Zr": 0.0}, "lowest_empty_state_shares": {"Si": 0.01, "O": 0.29, "Hf": 0.08, "Al": 0.01, "Zr": 0.61}, "threshold_shift_V": 1.121, "largest_force_left_eV_per_angstrom": 0.033, "dopants": {"Al": {"effective_coordination_number": 3.85, "oxygen_bond_angstrom": 1.758, "share_of_its_oxygens_on_Si": 0.71, "share_of_its_oxygens_on_Hf": 0.29}, "Zr": {"effective_coordination_number": 5.04, "oxygen_bond_angstrom": 2.073, "share_of_its_oxygens_on_Si": 0.3, "share_of_its_oxygens_on_Hf": 0.65}}, "Si_O_Si_bridges": 41, "oxygens_on_one_Si": 14, "O_O_bonds": 0}, "structure_from_the_learned_potentials": {"cell_angstrom": [10.5, 10.5, 29.0], "elements": "Si Si Si O O O O O Si O O O O O O O O O Si O Si O O O Si O O O O O Si O Si O O Si Si O Si Si Si O O O Si O O O Si O O Si O Si Si O O O O O O O O Si O O O Si Si O Si Si Hf O O Hf Hf O Hf O O O O O O Hf O Hf O Hf Hf O O Hf Hf O O O O Hf O O Hf O O O O Hf Hf Hf O Hf O O O O O Hf O O O O O Hf O Hf Hf O Hf O O O Hf O Hf O O O O O Hf O O O O O Al O Zr Zr O O O O Zr Al O Zr O O Al O O O Al O", "tags": "1010001100100101101101001010101101011000111101100110110100011001010110001221222122211212222212121222111211211122111121211121212211112222212111211111111111111111111111", "positions_angstrom": [[5.022, 9.583, 10.602], [5.356, 6.507, 5.973], [5.496, 1.696, 9.346], [4.18, 5.397, 5.812], [1.628, 4.806, 5.741], [1.114, 8.47, 7.908], [4.975, 2.641, 10.559], [4.68, 4.372, 12.799], [8.049, 5.33, 6.185], [6.78, 2.412, 8.638], [2.651, 3.351, 11.397], [6.089, 2.103, 6.121], [2.906, 4.525, 8.037], [3.462, 9.841, 10.168], [0.042, 10.028, 6.109], [7.955, 3.417, 11.52], [0.696, 4.565, 12.438], [6.75, 5.894, 5.38], [3.012, 5.587, 9.271], [5.148, 9.393, 12.178], [1.043, 8.726, 6.315], [5.447, 8.158, 9.887], [2.514, 9.02, 5.756], [9.442, 9.755, 8.441], [0.251, 1.675, 9.725], [4.476, 9.098, 7.66], [0.82, 9.009, 10.402], [7.927, 3.803, 6.694], [2.322, 9.428, 12.429], [8.487, 1.21, 6.89], [1.343, 4.159, 11.009], [1.437, 0.914, 10.533], [0.017, 8.71, 9.065], [8.885, 5.752, 12.366], [3.513, 2.834, 6.1], [2.031, 9.942, 10.933], [8.622, 1.975, 11.85], [0.571, 7.324, 5.655], [4.574, 1.642, 6.473], [4.758, 7.742, 8.494], [4.141, 3.048, 11.911], [9.303, 1.341, 10.486], [5.923, 0.275, 9.996], [4.058, 1.791, 12.889], [0.358, 5.767, 6.094], [0.452, 3.251, 10.018], [0.097, 9.096, 15.227], [5.62, 6.753, 7.556], [9.351, 6.058, 8.62], [1.649, 5.512, 10.164], [8.788, 5.069, 9.76], [4.083, 9.208, 6.079], [4.208, 5.359, 10.29], [8.013, 5.003, 11.191], [9.804, 0.37, 7.313], [9.655, 7.409, 9.411], [4.896, 7.964, 5.354], [0.142, 5.61, 7.715], [4.504, 1.344, 8.077], [7.395, 1.138, 12.606], [9.986, 1.992, 15.998], [0.369, 1.413, 8.017], [4.37, 0.25, 5.655], [10.15, 5.434, 13.261], [9.456, 5.36, 5.359], [9.622, 4.556, 14.62], [3.315, 7.041, 8.66], [0.392, 7.521, 15.253], [7.172, 1.192, 14.232], [8.207, 6.273, 7.506], [3.06, 4.377, 6.413], [7.349, 2.369, 7.102], [6.306, 7.483, 18.258], [9.96, 5.158, 23.59], [6.463, 7.965, 23.645], [8.359, 10.155, 19.484], [1.213, 9.116, 23.214], [9.962, 10.408, 23.591], [8.211, 3.865, 23.219], [8.972, 9.093, 17.737], [1.212, 7.646, 21.823], [1.21, 5.121, 21.632], [2.96, 5.158, 23.585], [1.196, 3.397, 17.755], [9.762, 6.816, 16.258], [2.962, 1.282, 22.115], [9.942, 3.778, 19.606], [8.214, 9.115, 23.218], [6.459, 2.715, 23.646], [6.461, 1.279, 22.12], [1.211, 3.866, 23.213], [8.209, 2.394, 21.832], [5.027, 3.446, 17.695], [2.962, 6.532, 22.115], [8.224, 4.931, 19.558], [4.72, 10.371, 21.633], [4.314, 8.794, 18.115], [2.963, 7.968, 23.641], [4.717, 5.122, 21.634], [4.712, 3.866, 23.216], [3.083, 3.673, 19.297], [2.993, 6.16, 19.963], [1.108, 10.211, 19.497], [8.212, 7.645, 21.829], [8.061, 6.338, 18.002], [6.483, 6.254, 20.012], [8.211, 5.118, 21.635], [3.108, 3.234, 17.02], [10.17, 7.521, 18.401], [5.086, 9.577, 16.228], [4.714, 7.646, 21.827], [9.959, 1.28, 22.118], [1.524, 8.52, 18.444], [6.576, 3.699, 19.698], [0.296, 6.787, 13.827], [4.776, 6.164, 18.04], [8.211, 10.369, 21.636], [6.568, 2.288, 18.217], [6.461, 5.156, 23.592], [8.254, 1.08, 17.938], [6.648, 8.549, 16.606], [1.17, 6.048, 18.053], [1.21, 10.371, 21.631], [10.03, 2.345, 18.086], [9.965, 7.967, 23.641], [4.841, 10.28, 19.476], [4.715, 9.116, 23.216], [1.209, 2.395, 21.824], [1.356, 4.74, 19.517], [0.553, 0.568, 17.782], [6.45, 1.077, 19.939], [9.86, 6.299, 19.975], [6.463, 6.529, 22.119], [4.712, 2.396, 21.826], [9.961, 6.53, 22.117], [6.462, 10.406, 23.594], [2.963, 10.408, 23.584], [5.732, 0.788, 14.915], [2.96, 2.718, 23.639], [8.225, 3.742, 17.594], [4.732, 4.821, 19.533], [2.984, 0.533, 19.841], [9.962, 2.717, 23.643], [9.969, 8.969, 19.942], [4.292, 6.969, 13.057], [3.239, 1.802, 15.756], [9.374, 2.756, 14.551], [4.359, 7.518, 15.856], [8.289, 5.274, 16.151], [4.628, 5.865, 14.815], [6.564, 5.621, 15.407], [8.151, 0.095, 14.917], [1.85, 7.353, 15.88], [5.304, 0.651, 17.692], [2.904, 7.156, 17.535], [3.804, 8.783, 13.091], [3.824, 9.753, 14.608], [9.562, 10.401, 16.232], [6.594, 9.021, 19.528], [6.642, 5.775, 11.311], [4.99, 5.81, 11.734], [7.615, 2.671, 14.787], [9.957, 1.088, 19.964], [3.307, 4.874, 15.938], [4.014, 1.039, 14.39], [9.763, 2.14, 12.997]]}, "structure_after_r2SCAN": {"cell_angstrom": [10.5, 10.5, 29.0], "elements": "Si Si Si O O O O O Si O O O O O O O O O Si O Si O O O Si O O O O O Si O Si O O Si Si O Si Si Si O O O Si O O O Si O O Si O Si Si O O O O O O O O Si O O O Si Si O Si Si Hf O O Hf Hf O Hf O O O O O O Hf O Hf O Hf Hf O O Hf Hf O O O O Hf O O Hf O O O O Hf Hf Hf O Hf O O O O O Hf O O O O O Hf O Hf Hf O Hf O O O Hf O Hf O O O O O Hf O O O O O Al O Zr Zr O O O O Zr Al O Zr O O Al O O O Al O", "tags": "1010001100100101101101001010101101011000111101100110110100011001010110001221222122211212222212121222111211211122111121211121212211112222212111211111111111111111111111", "positions_angstrom": [[5.07, 9.561, 10.568], [5.356, 6.507, 5.973], [5.546, 1.63, 9.308], [4.18, 5.397, 5.812], [1.628, 4.806, 5.741], [1.114, 8.47, 7.908], [5.169, 2.55, 10.578], [4.873, 4.343, 12.692], [8.049, 5.33, 6.185], [6.78, 2.412, 8.638], [2.87, 3.249, 11.283], [6.089, 2.103, 6.121], [2.906, 4.525, 8.037], [3.509, 9.836, 10.15], [0.042, 10.028, 6.109], [8.071, 3.378, 11.569], [0.907, 4.289, 12.386], [6.75, 5.894, 5.38], [3.108, 5.57, 9.246], [5.213, 9.424, 12.148], [1.043, 8.726, 6.315], [5.446, 8.098, 9.908], [2.514, 9.02, 5.756], [9.442, 9.755, 8.441], [0.346, 1.656, 9.671], [4.476, 9.098, 7.66], [0.85, 8.981, 10.4], [7.927, 3.803, 6.694], [2.422, 9.351, 12.407], [8.487, 1.21, 6.89], [1.549, 4.046, 10.93], [1.483, 0.872, 10.532], [0.017, 8.71, 9.065], [9.142, 5.661, 12.305], [3.513, 2.834, 6.1], [2.077, 9.896, 10.923], [8.758, 1.918, 11.743], [0.571, 7.324, 5.655], [4.574, 1.642, 6.473], [4.758, 7.742, 8.494], [4.324, 2.974, 11.882], [9.367, 1.36, 10.343], [5.996, 0.192, 9.899], [4.24, 1.782, 12.928], [0.358, 5.767, 6.094], [0.62, 3.221, 9.926], [0.551, 8.878, 14.994], [5.62, 6.753, 7.556], [9.351, 6.058, 8.62], [1.82, 5.479, 10.237], [8.86, 4.999, 9.73], [4.083, 9.208, 6.079], [4.402, 5.308, 10.139], [8.167, 4.951, 11.188], [9.804, 0.37, 7.313], [9.649, 7.406, 9.421], [4.896, 7.964, 5.354], [0.142, 5.61, 7.715], [4.504, 1.344, 8.077], [7.593, 1.005, 12.48], [10.447, 1.757, 15.769], [0.369, 1.413, 8.017], [4.37, 0.25, 5.655], [10.421, 5.258, 13.135], [9.456, 5.36, 5.359], [9.925, 4.355, 14.482], [3.315, 7.041, 8.66], [0.856, 7.306, 15.037], [7.518, 0.941, 14.102], [8.207, 6.273, 7.506], [3.06, 4.377, 6.413], [7.349, 2.369, 7.102], [6.816, 7.238, 18.039], [10.534, 4.817, 23.346], [7.038, 7.624, 23.401], [8.913, 9.879, 19.238], [1.788, 8.775, 22.97], [10.536, 10.067, 23.347], [8.785, 3.524, 22.975], [9.483, 8.829, 17.511], [1.786, 7.305, 21.58], [1.784, 4.781, 21.388], [3.535, 4.817, 23.342], [1.723, 3.146, 17.544], [10.257, 6.598, 16.065], [3.536, 0.941, 21.872], [10.47, 3.481, 19.38], [8.788, 8.774, 22.975], [7.033, 2.374, 23.402], [7.035, 0.938, 21.877], [1.786, 3.525, 22.97], [8.784, 2.053, 21.588], [5.568, 3.195, 17.494], [3.537, 6.191, 21.872], [8.768, 4.644, 19.317], [5.294, 10.03, 21.389], [4.857, 8.51, 17.933], [3.537, 7.627, 23.397], [5.291, 4.781, 21.39], [5.286, 3.525, 22.972], [3.618, 3.4, 19.07], [3.542, 5.86, 19.744], [1.669, 9.938, 19.223], [8.787, 7.304, 21.586], [8.583, 6.114, 17.817], [7.021, 5.952, 19.781], [8.785, 4.778, 21.392], [3.638, 3.033, 16.844], [10.727, 7.256, 18.165], [5.54, 9.306, 16.014], [5.289, 7.305, 21.584], [10.534, 0.939, 21.875], [2.077, 8.257, 18.175], [7.132, 3.403, 19.472], [0.683, 6.575, 13.624], [5.315, 5.903, 17.822], [8.785, 10.029, 21.392], [7.113, 2.025, 17.966], [7.035, 4.815, 23.349], [8.797, 0.818, 17.708], [7.124, 8.281, 16.38], [1.716, 5.777, 17.805], [1.784, 10.03, 21.388], [10.576, 2.08, 17.844], [10.539, 7.626, 23.398], [5.407, 10.01, 19.236], [5.29, 8.775, 22.973], [1.784, 2.054, 21.581], [1.877, 4.472, 19.274], [1.068, 0.298, 17.523], [7.026, 0.794, 19.702], [10.448, 5.991, 19.726], [7.037, 6.188, 21.876], [5.287, 2.055, 21.582], [10.535, 6.19, 21.874], [7.036, 10.065, 23.351], [3.537, 10.067, 23.34], [6.078, 0.469, 14.706], [3.534, 2.377, 23.396], [8.742, 3.523, 17.372], [5.292, 4.538, 19.288], [3.541, 0.254, 19.616], [10.536, 2.376, 23.399], [10.54, 8.685, 19.692], [4.474, 6.896, 12.906], [3.693, 1.532, 15.703], [9.69, 2.549, 14.418], [4.831, 7.298, 15.654], [8.685, 5.11, 15.977], [5.038, 5.659, 14.549], [6.969, 5.423, 15.196], [8.552, -0.15, 14.714], [2.33, 7.118, 15.616], [5.864, 0.379, 17.467], [3.433, 6.878, 17.26], [3.914, 8.652, 13.015], [4.061, 9.534, 14.566], [10.01, 10.163, 15.998], [7.149, 8.749, 19.317], [6.833, 5.778, 11.372], [5.15, 5.804, 11.571], [7.946, 2.381, 14.772], [10.523, 0.79, 19.725], [3.808, 4.714, 15.803], [4.341, 0.786, 14.271], [9.956, 1.985, 12.834]]}, "run_times": ["melt and quench of 2 cells with the learned potential PET-MAD, 64 runs (166 atoms): 2,160 to 4,729 s each on 4 vCPUs (Intel Xeon).", "r²SCAN relaxation, 128 runs (166 atoms): 83 to 837 s each on 16 vCPUs (AMD EPYC, Intel Xeon).", "HSE06 single point, 4 runs (166 atoms): 379 to 714 s each on 16 vCPUs (AMD EPYC, Intel Xeon)."]}